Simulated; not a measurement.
{"formula": "Fr2NaBi", "space_group": "P6_3/mmc", "property": "refractive index and optical absorption", "method": {"name": "r²SCAN+rVV10 by independent particles, moved to HSE06's gap, without excitons, local fields, phonons or spin–orbit coupling", "program": "dft", "known_error": "In our test on PbTe, whose gap spin–orbit coupling nearly closes, this method falsely made it a solar cell of 28% efficiency."}, "notes": ["If p, d or f levels of Bi form a band edge, spin–orbit coupling mixes them, which can brighten a weak or forbidden transition, though not one that parity forbids, and can shrink the spread between polarisations.", "The remaining notes are on the crystal's structure and ground state.", "Nearly all the compounds of Fr from which the hull is built are copies of like elements' compounds, so a missing competing phase is likelier than usual.", "Without spin–orbit coupling, the gap in r²SCAN+rVV10 of a compound of Pb, Bi or Po can be far wider than the real one, as it is in PbTe and Bi₂Te₃.", "With spin–orbit coupling a gap in r²SCAN+rVV10 is usually too narrow, so it needn't be nearer the real one than the gap without."], "caution": "Some of these results are doubtful; see the notes after them.", "structure": {"cell": {"a": 5.879, "c": 13.107}, "sites": [["Fr", "4f", "1/3", "2/3", 0.588], ["Na", "2b", 0, 0, 0.25], ["Bi", "2c", "1/3", "2/3", 0.25]], "relaxed_in": "r²SCAN+rVV10", "starting_structure": "a guess, made by putting other elements into another crystal's structure, with its cell estimated from like compounds, by learned potentials and a fit to DFT's volumes"}, "values": {"refractive_index_at_long_wavelengths": 3.0, "electronic_permittivity": 9.01, "refractive_index_at_589_nm": 2.55, "refractive_index_at_589_nm_by_polarisation": {"across c": 2.4, "along c": 2.83}, "birefringence_at_long_wavelengths": 0.216, "birefringence_at_589_nm": 0.431, "abbe_number": null, "onset_of_direct_absorption_at_1_per_μm_eV": 0.58, "onset_above_band_gap_eV": 0.3, "onset_of_direct_absorption_at_10_per_μm_eV": 1.63, "direct_absorption_at_589_nm_per_μm": 39, "efficiency_of_an_ideal_solar_cell_0.5_μm_thick_by_direct_absorption_percent": 3.7}, "ground_state": {"method": "r²SCAN+rVV10", "program": "dft", "energy_above_hull_meV_per_atom": 1, "magnetic_order": "none"}, "notes_on_the_results": {"notes": ["Spin–orbit coupling takes much of HSE06's gap, so this spectrum, which lacks it, may be far from the real one.", "Every transition is moved up by 0.10 eV, which makes the least direct gap 0.29 eV, as in HSE06. That is also its band gap, to within 0.02 eV.", "The transition across r²SCAN+rVV10's least direct gap, at Γ, is forbidden or nearly so: its Kane energy 2|p|²/m is under 0.01 eV. The first transition at that point whose mean Kane energy is 1 eV or more lies 0.22 eV higher.", "Some polarisation reaches 1 per μm at 0.55 eV, and at 0.71 eV all of them do, a spread of 0.16 eV. By axis, it is first reached at 0.55 eV across c and 0.71 eV along c.", "Up to 7 eV, the mean ε₂, smoothed by 0.1 eV, has peaks of 10 at 1.9 eV, 11 at 2.9 eV, 8.6 at 3.5 eV and 1.9 at 6.0 eV.", "Light of 589 nm lies above the direct gap, so the index there is the real part of a complex one, which we haven't tested and which can change fast with the wavelength. The mean index rises by 0.2017 from 656 to 486 nm, for an Abbe number of 7.5, which doesn't count, since the crystal absorbs at or near those wavelengths.", "Sunlight (AM1.5G) offers 69.0 mA/cm² above the band gap of 0.28 eV, of which a film 500 nm thick on a mirror, with no reflection at its front, absorbs 63.3. With only the radiative loss of a perfect absorber with that gap, a film's efficiency would be 3.7%.", "Spin–orbit coupling, which is left out, leaves little or no band gap, and may move the onsets too. A solar cell's efficiency could be far from this one.", "The onsets share the error of HSE06's gap. In our tests on 27 semiconductors to which it gave under 1 eV, HSE06 missed the measured gap by 0.2 eV on average.", "The remaining notes are on the crystal's structure and ground state.", "Spin–orbit coupling takes the ground state's density of states at the Fermi level from 0.00 to 0.08 per eV per atom."]}, "run_times": {"this_property": ["HSE06 single point with band energies, 3 runs (8 atoms, 50 k-points): from 33 s to 38 s (both of those: bands at 3 k-points) on 32 vCPUs (Intel Xeon), summing to 1.8 min.", "r²SCAN+rVV10 single point with independent-particle optics, 2 runs (8 atoms, 108 k-points): 46 s (1 k-point for the optics, 13 empty bands) and 9.7 min (64 empty bands, k·p interpolation between the k-points) on 4 vCPUs (Intel Xeon).", "Together these used 98 vCPU-minutes."]}}